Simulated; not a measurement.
{"material": "P4/mmm MnIr(110) on Pm-3m SrMg(100)", "family": "joints between two conductors", "design": {"substrate": "SrMg", "film": "MnIr", "fit": 1}, "method": "One abrupt interface between two stoichiometric slabs in vacuum, at 0 K, with the film strained to the substrate. Indices are on the axes of each space group's standard setting. Each crystal was relaxed beforehand in r²SCAN+rVV10 in VASP. The learned potential PET-MAD ranked its faces and endings, and with D3 chose the arrangement, and but for magnetic metals and some other magnets set the film's thinning and inner displacements and each slab's far face, which DFT holds as they are. r²SCAN+rVV10 in our DFT code (PAW, 480 eV, dipole correction) relaxed up to 6 Å on each side of the interface, and the same atoms of each slab alone, for up to three pairs of endings. The values are those of the pair with the highest work of separation less the cost of its two cuts, which is the potential's less what the bare slabs gain in DFT.", "check_against_measurements": {"summary": "The works were compared with published values for 30 pairs. The 6 pairs of solid elements, whose values rest on estimated surface energies, were 0.27 J/m² off (root mean square), but the 24 of a metal on a carbide, nitride or boride, mostly measured as liquid drops and then raised by 28% (the median by which the solid metals' calculated surface energies exceed their liquids' measured surface tensions), were 1.3 J/m² too high on average, and their differences hardly beat predicting none (1.15 against 1.26 J/m²). The work functions of 41 faces, nearly all of elements, were 0.31 eV off, and 0.11 eV too low on average. Works between other compounds, and the distance, are unchecked. About a fifth of the library was added after this comparison: most of its magnets, ordered alloys and semimetals, every crystal of over 24 atoms, and those with Pr, Nd or a noble gas.", "properties": {"work of separation": {"bar": "missed, with an error in a change of 1.18 J/m², against a bar of 0.45 and 1.44 for predicting no change", "least_change_taken_as_resolved": "1.45 J/m²"}, "contact potential": {"bar": "missed, with an error in a change of 0.41 eV, against a bar of 0.30 and 0.82 for predicting no change", "least_change_taken_as_resolved": "0.45 eV"}}}, "warnings": ["r²SCAN often makes a magnetic metal's moments too large, as it may MnIr's.", "Nothing tests how far the two crystals would react in time, or whether this interface could be grown. Other faces, endings or oxygen contents can give very different values."], "caution": "Some of these results are doubtful; see the notes after them.", "substrate": {"formula": "SrMg", "space_group": "Pm-3m", "lattice_lengths_A": [4.179, 4.179, 4.179], "face": "(100)", "cells_in_the_ending": 1, "outer_planes_before_relaxing": "Mg, Sr at 2.1 Å", "on_the_relaxed_bare_face": "each element's outermost atom lies at a depth of 0.0 Å for Mg and 1.7 Å for Sr", "bare_work_function_eV": 3.39}, "film": {"formula": "MnIr", "space_group": "P4/mmm", "lattice_lengths_A": [2.728, 2.728, 3.598], "face": "(110)", "cells_in_the_ending": 1, "outer_planes_before_relaxing": "MnIr, MnIr at 1.9 Å", "on_the_relaxed_bare_face": "each element's outermost atom lies at a depth of 0.0 Å for Mn and 0.1 Å for Ir", "note": "The lattice lengths are the unstrained crystal's, and the bare levels the strained film's.", "bare_work_function_eV": 4.87}, "fit": "5 cells of MnIr(110) on 4 of SrMg(100), with [2-21] along [010], in 69.9 Å² and 84 atoms; the film is strained by +3.9% and −3.1% in the plane and −0.4% along its normal", "values": {"work_of_separation_J_per_m2": 2.86, "shortest_distance_across_A": 2.56, "contact_potential_eV": 1.48}, "standard_errors": {}, "definitions": {"work_of_separation_J_per_m2": "The energy to part the interface into two relaxed slabs, with the film still strained.", "shortest_distance_across_A": "The shortest distance between an atom of the substrate and one of the film.", "contact_potential_eV": "The film's work function less the substrate's, on the bare faces that join."}, "search": ["the learned potential PET-MAD, with D3's dispersion, relaxed 32 placings of 2 pairs of endings, and has a work of separation of 2.88 J/m² for this one", "SrMg ends, before relaxing and in one cell of its face, in Mg, Sr at 2.1 Å", "MnIr ends, before relaxing and in one cell of its face, in MnIr, MnIr at 1.9 Å", "MnIr's (110) is (100) on the fcc-like axes that are often used for it", "the potential has no spin, and was given V in place of Mn", "in the search, magnetic MnIr kept its bulk's structure throughout"], "other_endings": ["in the same DFT with SrMg ending in Sr, Mg at 2.1 Å, which ranks 0.81 J/m² behind: contact potential +2.08 eV and work of separation 2.08 J/m², with a bare work function of 2.79 eV for SrMg and Ir–Sr nearest across (its joined cell's furthest atom, of Sr, moved 0.26 Å)"], "bonding": "shortest distance across 2.56 Å (Ir–Mg, the film's atom first); contacts within 1.17 times their covalent radii and 0.7 Å of both atoms' shortest: Ir–Mg 11.5 per nm² at 2.56–2.89 Å, Mn–Mg 11.5 per nm² at 2.63–2.90 Å, Ir–Sr 2.9 per nm² at 3.23 Å, Mn–Sr 2.9 per nm² at 3.44 Å", "magnetism": ["bulk MnIr is antiferromagnetic, with 3.4 µB on Mn, which came lowest from 6 collinear starts in VASP's r²SCAN before it was relaxed, by 252 meV for each magnetic atom; longer and non-collinear orders weren't tried, and the real crystal's may differ", "in our DFT code's spheres, which differ from VASP's, its magnetic atoms nearest the interface have 3.6 to 3.7 µB on Mn, against 3.9 µB on Mn at the bare face; inside the slab they have 3.4 µB on Mn", "MnIr's cells are counted as magnetic ones, and its slab's moments needn't cancel", "with spins started as in the bulk, the joined cell has 1.3 µB, and its parts 0.4"], "moments_of_the_structures_atoms_bohr_magnetons": [0.05, 0.04, 0.01, -0.01, 0.0, -0.01, 0.05, 0.04, 0.01, -0.01, -0.02, -0.01, 0.05, 0.06, 0.01, -0.03, 0.0, -0.01, 0.05, 0.06, 0.01, -0.03, -0.02, -0.01, 0.06, -3.88, 3.53, 0.15, 0.01, -3.38, 3.43, -0.01, -0.11, -3.51, 3.6, 0.02, 0.06, -3.88, 3.53, 0.15, 0.01, -3.38, 3.43, -0.01, -0.11, -3.47, 3.66, 0.02, 0.06, -3.88, 3.53, 0.14, 0.01, -3.38, 3.43, -0.02, -0.12, -3.51, 3.66, -0.02, 0.06, -3.88, 3.53, 0.15, 0.01, -3.38, 3.43, -0.01, -0.12, -3.45, 3.6, 0.02, 0.06, -3.88, 3.53, 0.15, 0.01, -3.38, 3.42, -0.01, -0.11, -3.45, 3.68, 0.02], "structure": {"cell_A": [[8.358, 0.0, 0.0], [0.0, 8.358, 0.0], [0.0, 0.0, 34.56]], "symbols": "Sr Mg Sr Mg Sr Mg Sr Mg Sr Mg Sr Mg Sr Mg Sr Mg Sr Mg Sr Mg Sr Mg Sr Mg Ir Mn Mn Ir Ir Mn Mn Ir Ir Mn Mn Ir Ir Mn Mn Ir Ir Mn Mn Ir Ir Mn Mn Ir Ir Mn Mn Ir Ir Mn Mn Ir Ir Mn Mn Ir Ir Mn Mn Ir Ir Mn Mn Ir Ir Mn Mn Ir Ir Mn Mn Ir Ir Mn Mn Ir Ir Mn Mn Ir", "substrate_atoms": 24, "positions_from_the_learned_potential_A": [[8.36, 0.01, 6.73], [2.09, 2.09, 8.8], [8.36, 8.36, 10.86], [2.4, 2.28, 13.06], [0.25, 0.49, 15.08], [2.66, 2.42, 16.17], [8.36, 4.18, 6.73], [2.09, 6.27, 8.8], [8.36, 4.18, 10.86], [1.78, 6.09, 13.06], [8.09, 3.81, 15.14], [1.52, 5.95, 16.17], [4.18, 0.01, 6.73], [6.27, 2.09, 8.8], [4.18, 8.36, 10.86], [5.95, 1.92, 13.08], [3.93, 7.88, 15.08], [5.62, 1.71, 16.22], [4.18, 4.18, 6.73], [6.27, 6.27, 8.8], [4.18, 4.18, 10.86], [6.57, 6.44, 13.08], [4.45, 4.57, 15.15], [6.92, 6.66, 16.22], [6.27, 4.18, 27.83], [5.43, 1.68, 27.83], [7.11, 2.51, 25.9], [4.6, 3.35, 25.9], [6.27, 4.18, 23.98], [5.43, 1.68, 23.98], [7.11, 2.51, 22.06], [4.6, 3.35, 22.06], [6.27, 4.18, 20.14], [5.43, 1.68, 20.14], [7.11, 2.51, 18.22], [4.6, 3.35, 18.22], [2.93, 2.51, 27.83], [2.09, 0.01, 27.83], [3.76, 0.84, 25.9], [1.26, 1.68, 25.9], [2.93, 2.51, 23.98], [2.09, 0.01, 23.98], [3.76, 0.84, 22.06], [1.26, 1.68, 22.06], [2.93, 2.51, 20.14], [2.09, 0.01, 20.14], [3.76, 0.84, 18.22], [1.26, 1.68, 18.22], [7.94, 0.84, 27.83], [7.11, 6.69, 27.83], [0.42, 7.53, 25.9], [6.27, 0.01, 25.9], [7.94, 0.84, 23.98], [7.11, 6.69, 23.98], [0.42, 7.53, 22.06], [6.27, 0.01, 22.06], [7.94, 0.84, 20.14], [7.11, 6.69, 20.14], [0.42, 7.53, 18.22], [6.27, 0.01, 18.22], [4.6, 7.53, 27.83], [3.76, 5.02, 27.83], [5.43, 5.86, 25.9], [2.93, 6.69, 25.9], [4.6, 7.53, 23.98], [3.76, 5.02, 23.98], [5.43, 5.86, 22.06], [2.93, 6.69, 22.06], [4.6, 7.53, 20.14], [3.76, 5.02, 20.14], [5.43, 5.86, 18.22], [2.93, 6.69, 18.22], [1.26, 5.86, 27.83], [0.42, 3.35, 27.83], [2.09, 4.18, 25.9], [7.94, 5.02, 25.9], [1.26, 5.86, 23.98], [0.42, 3.35, 23.98], [2.09, 4.18, 22.06], [7.94, 5.02, 22.06], [1.26, 5.86, 20.14], [0.42, 3.35, 20.14], [2.09, 4.18, 18.22], [7.94, 5.02, 18.22]], "relaxed_positions_A": [[8.36, 0.01, 6.73], [2.09, 2.09, 8.8], [8.36, 8.36, 10.86], [2.36, 2.3, 13.03], [0.24, 0.42, 14.98], [2.66, 2.4, 16.17], [8.36, 4.18, 6.73], [2.09, 6.27, 8.8], [8.36, 4.18, 10.86], [1.82, 6.06, 13.03], [8.1, 3.8, 15.09], [1.51, 5.96, 16.17], [4.18, 0.01, 6.73], [6.27, 2.09, 8.8], [4.18, 8.36, 10.86], [5.99, 1.93, 13.04], [3.93, 7.94, 14.98], [5.68, 1.72, 16.21], [4.18, 4.18, 6.73], [6.27, 6.27, 8.8], [4.18, 4.18, 10.86], [6.54, 6.43, 13.04], [4.43, 4.56, 15.09], [6.86, 6.64, 16.21], [6.27, 4.18, 27.74], [5.43, 1.67, 27.74], [7.1, 2.51, 25.82], [4.6, 3.34, 25.82], [6.27, 4.18, 23.9], [5.43, 1.67, 23.9], [7.1, 2.51, 21.98], [4.59, 3.34, 21.98], [6.27, 4.18, 20.03], [5.43, 1.68, 20.06], [7.18, 2.54, 18.21], [4.62, 3.33, 18.07], [2.92, 2.51, 27.74], [2.09, 0.0, 27.74], [3.76, 0.84, 25.82], [1.25, 1.67, 25.82], [2.92, 2.51, 23.9], [2.09, 0.0, 23.9], [3.76, 0.84, 21.98], [1.26, 1.67, 21.98], [2.92, 2.51, 20.01], [2.09, 0.0, 20.07], [3.75, 0.82, 18.18], [1.2, 1.64, 18.13], [7.94, 0.84, 27.74], [7.1, 6.69, 27.74], [0.42, 7.52, 25.82], [6.27, 0.0, 25.82], [7.94, 0.84, 23.9], [7.1, 6.69, 23.9], [0.42, 7.52, 21.98], [6.27, 0.0, 21.99], [7.93, 0.83, 20.06], [7.11, 6.68, 20.06], [0.43, 7.54, 18.18], [6.27, 0.0, 18.11], [4.6, 7.52, 27.74], [3.76, 5.02, 27.74], [5.43, 5.85, 25.82], [2.92, 6.69, 25.82], [4.6, 7.52, 23.9], [3.76, 5.02, 23.9], [5.44, 5.85, 21.98], [2.92, 6.69, 21.98], [4.61, 7.53, 20.06], [3.76, 5.01, 20.07], [5.36, 5.82, 18.21], [2.98, 6.72, 18.13], [1.25, 5.85, 27.74], [0.42, 3.34, 27.74], [2.09, 4.18, 25.82], [7.94, 5.02, 25.82], [1.25, 5.85, 23.9], [0.42, 3.34, 23.9], [2.09, 4.18, 21.97], [7.94, 5.02, 21.98], [1.26, 5.85, 20.01], [0.42, 3.35, 20.07], [2.09, 4.18, 18.16], [7.91, 5.04, 18.07]], "largest_force_eV_per_A": 0.034}, "notes_on_the_results": {"warnings": ["In the joined cell, through much of the slab of SrMg, some distances between neighbours have changed by about 0.4 Å beyond any strain, so it may no longer have the structure that is named."]}, "run_times": ["structure search with the learned potential PET-MAD and D3 (84 atoms): 94 s on 16 vCPUs (AMD EPYC).", "r²SCAN+rVV10 relaxation of a slab in our DFT code, 5 runs (24 to 84 atoms): 22 to 4,846 s each on 16 vCPUs (AMD EPYC, Intel Xeon).", "r²SCAN+rVV10 single point of a slab in our DFT code, 3 runs (24 to 84 atoms): 30 to 2,739 s each on 16 vCPUs (AMD EPYC).", "r²SCAN+rVV10 relaxation of a slab in our DFT code, 2 runs (60 to 84 atoms): 39 to 2,132 s each on 16 vCPUs (AMD EPYC).", "r²SCAN+rVV10 single point of a slab in our DFT code (60 atoms): 61 s on 16 vCPUs (AMD EPYC).", "r²SCAN+rVV10 single point of a slab in our DFT code (84 atoms): 508 s on 60 vCPUs (AMD EPYC)."]}